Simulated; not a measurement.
{"formula": "FeTa2F12", "space_group": "P-1", "property": "magnetic ordering temperature, exchange couplings and magnons", "method": {"name": "r²SCAN+U+rVV10 (U = 2.5 eV on Fe) fit to collinear orders' energies, with a classical Monte Carlo", "program": "The DFT code and UppASD 6.0.2", "known_error": "On oxides and fluorides with a U it was mostly too low, and came within a quarter of the measured ordering temperature for 7 of 9 in our first test but only 1 of 11 in a second, where it gave 0.1 to 2 times the measured one, and it was far too high for a ferromagnetic iodide."}, "notes": ["These values belong to the calculated collinear order, which may well not be the real one, and another order would have others.", "The couplings are from the energies of collinear orders, with the relaxed crystal held. 14 runs were made, in cells of up to 30 atoms. The k-meshes have 30 to 36 points.", "The values leave out spin–orbit coupling.", "The remaining notes are on the crystal's structure and ground state.", "In our tests on five chlorides and bromides, the gap in r²SCAN with a U was up to 1.5 eV too narrow. We have tested no fluoride, whose gap may be several eV too narrow.", "r²SCAN+U+rVV10 can choose the wrong magnetic order, or give one to a crystal that really has none."], "caution": "The crystal's structure or ground state is in some doubt; see the notes after the results.", "values": {"curie_temperature_K": null}, "structure": {"cell": {"a": 4.951, "b": 5.443, "c": 8.731, "alpha": 74.61, "beta": 90.15, "gamma": 63.06}, "sites": [["Fe", "1a", 0, 0, 0], ["Ta", "2i", 0.2586, 0.517, 0.7266], ["F", "2i", 0.0323, 0.2608, 0.4528], ["F", "2i", 0.0061, 0.7308, 0.8663], ["F", "2i", 0.0719, 0.2655, 0.7994], ["F", "2i", 0.4511, 0.742, 0.0688], ["F", "2i", 0.4515, 0.7441, 0.71], ["F", "2i", 0.4608, 0.7357, 0.3711]], "relaxed_in": "r²SCAN+U+rVV10 (U = 2.5 eV on Fe)", "starting_structure": "a guess, made by putting other elements into another crystal's structure, and relaxing or resizing it with learned potentials"}, "ground_state": {"method": "r²SCAN+U+rVV10", "program": "dft", "energy_above_hull_meV_per_atom": 0, "magnetic_order": "ferromagnetic", "kind_of_order_is_decided_in_this_method": false}, "notes_on_the_results": {"notes": ["They are fitted to E = −Σ J e·e over pairs of unit vectors, so a positive J favours parallel spins. There are 6 couplings, out to 9.0 Å, which take in those of longer bonds. Of the couplings, 1 is too small to tell from none, and taken as none. The fit has no separate term for 2 bonds within that reach. The fit misses the energies by 0.00 meV per spin, where those energies span 0.02 meV per spin. The spins are Fe 4.0 μB, by the orders' net moments.", "No coupling reaches 0.01 meV, so its spins are as good as free, and there are no values.", "The remaining notes are on the crystal's structure and ground state.", "The magnetic order is undecided, since the lowest states are too close to rank with confidence.", "The gap depends on the order: in r²SCAN+U+rVV10 and on the same k-points, another state, with opposed spins and no net moment, has a gap that is 0.05 eV wider."]}, "run_times": {"this_property": ["r²SCAN+U+rVV10 single point, 14 runs (30 atoms, spin-polarised): from 15 s (30 k-points) to 26 s (32 k-points) on 16 vCPUs (AMD EPYC), summing to 5.0 min."]}}